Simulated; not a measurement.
{"formula": "Rb2SrPuO6", "space_group": "Fm-3m", "property": "spin–orbit splittings at the band edges", "method": {"name": "r²SCAN with spin–orbit coupling", "program": "dft", "known_error": "In our tests on 11 semiconductors with no atom heavier than tellurium, r²SCAN's split-off energies were typically 5% under the measured ones (in Carrier and Wei, arXiv:cond-mat/0403409), while its gaps are usually too narrow, and its spin splittings have had only one test against measurement (Sakano et al., arXiv:1205.3005)."}, "notes": ["The bands, and so the gap, were made self-consistent with spin–orbit coupling, with no atom moved.", "The crystal has an inversion, which with time reversal keeps every level twofold, so no band's spins are split.", "The remaining notes are on the crystal's structure and ground state.", "The ground state's two gaps alone don't show whether spin–orbit coupling has inverted the bands.", "Where empty 5f levels set the gap, that in r²SCAN can be far narrower than a hybrid functional's, and we haven't tested it against measurement.", "With spin–orbit coupling a gap in r²SCAN is usually too narrow, unless the bands are inverted, so it needn't be nearer the real one than the gap without."], "structure": {"cell": {"a": 8.861}, "sites": [["Rb", "8c", 0.25, 0.25, 0.25], ["Sr", "4a", 0, 0, 0], ["Pu", "4b", 0.5, 0.5, 0.5], ["O", "24e", 0.2786, 0, 0]], "relaxed_in": "r²SCAN", "starting_structure": "a calculated one from the Alexandria database"}, "values": {"r²SCAN_gap_without_the_coupling_eV": 0.71, "r²SCAN_gap_with_the_coupling_eV": 0.42, "valence_top_at": "W", "conduction_bottom_at": "L", "valence_spin_splitting_meV": 0, "valence_spin_splitting_coefficient_α_eV_Å": 0, "conduction_spin_splitting_meV": 0, "conduction_spin_splitting_coefficient_α_eV_Å": 0}, "ground_state": {"method": "r²SCAN", "program": "dft", "energy_above_hull_meV_per_atom": 48, "magnetic_order": "none"}, "notes_on_the_results": {"notes": ["Without the coupling, neither edge is a threefold level that lies clear of the other bands, so no split-off energy is given."]}, "run_times": {"this_property": ["r²SCAN+SOC single point with band energies (10 atoms, 5×5×5 k-mesh, with a search for the band edges over many further k-points): 67 s on 16 vCPUs (Intel Xeon)."]}}